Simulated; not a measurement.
{"formula": "Ca3Zr2NbN6", "space_group": "C2/m", "property": "optical response and colour of a metal", "method": {"name": "r²SCAN", "program": "dft", "known_error": "In our tests on 21 metals, its reflectance near 633 nm missed the measured one by 4 percentage points in the median, but by 19 to 28 in copper, TiN and AuAl₂, and in an earlier test by 38 in VN."}, "notes": ["The spectrum is that of independent particles, without local fields or spin–orbit coupling. The free electrons' damping isn't calculated, but taken as 0.1 eV. The transitions between bands are smeared by 0.1 eV, and their lifetimes, which would smooth peaks and dips, are left out.", "A reflectance is a flat surface's at normal incidence, and the colour is that of its mirror reflection in daylight. They and ε are means over polarisations. The film is free-standing and has that mean ε, and the sunlight is AM1.5G. The sphere is far smaller than the wavelength, and a value for a range is a mean over photon energy.", "The lowest plasmon is taken as the first energy at which ε₁ rises through zero with an ε₂ under 2, or under 5 if that zero is sharp. The strongest peak of energy loss can lie far higher."], "structure": {"cell": {"a": 5.649, "b": 9.783, "c": 5.88, "beta": 108.7}, "sites": [["Ca", "2a", 0, 0, 0], ["Ca", "4g", 0, 0.3336, 0], ["Zr", "4h", 0, 0.1666, 0.5], ["Nb", "2d", 0, 0.5, 0.5], ["N", "4i", 0.2471, 0, 0.7138], ["N", "8j", 0.2333, 0.338, 0.714]], "relaxed_in": "r²SCAN", "starting_structure": "a calculated one from the Alexandria database"}, "values": {"unscreened_plasma_energy_of_free_electrons_eV": 3.54, "least_unscreened_plasma_energy_over_polarisations_eV": 3.44, "polarisation_of_plasmon_and_onset": "none, as they are those of the mean ε", "lowest_plasmon_eV": 1.3, "interband_onset_eV": null, "width_of_clear_window_above_plasmon_eV": 0.99, "reflectance_percent": {"450 nm": 34, "550 nm": 24, "633 nm": 18, "650 nm": 17}, "permittivity_at_633_nm": {"ε1": 6.2, "ε2": 0.46}, "interband_ε2": {"0.5 eV": 2.4, "0.75 eV": 0.9, "1 eV": 0.51, "1.25 eV": 0.16, "1.5 eV": 0.06, "2 eV": 0.33, "3 eV": 8.7, "5 eV": 3.0}, "colour_CIELAB": {"L*": 56, "a*": -4, "b*": -13, "C*": 14}, "sunlight_absorbed_by_an_opaque_piece_percent": 64, "daylight_through_a_10_nm_film_percent": 76, "width_of_hyperbolic_range_eV": 0.0, "absorption_of_a_small_sphere_in_water_um2_per_um3": {"400 to 700 nm": 5.4, "700 to 1350 nm": 17}, "mean_interband_ε2_from_800_to_2500_nm": 0.62}, "ground_state": {"method": "r²SCAN", "program": "dft", "energy_above_hull_meV_per_atom": 8, "magnetic_order": "none"}, "notes_on_the_results": {"notes": ["The free electrons' plasma energy is 3.54 eV (3.7 perpendicular to the bc plane, 3.5 along b and 3.4 along c). With the transitions between bands, the lowest plasmon lies at 1.30 eV, where the mean ε₁ rises through zero and ε₂, with the free electrons' part, is 0.70.", "Up to 8 eV, the mean ε₂ of the transitions between bands has local peaks of 8.9 at 3.1 eV and 5.0 at 4.6 eV. It is already over 1 at 0.3 eV, the lowest energy that is looked at, so no onset is given. But it falls under 1 higher up. Counting only energies below 5 eV, it stays there longest from 0.72 eV, and that stretch ends at 2.29 eV. It stays under 1 from the plasmon up to 2.29 eV, which is a clear window of 0.99 eV.", "At 633 nm, depending on the polarisation, the reflectance runs from 15 to 20%, a contrast of 6 points by the unrounded values.", "Between 0.5 and 5 eV, a small sphere of it in water absorbs with its most prominent peak at 1.12 eV, where its cross-section for each volume is 92 μm² per μm³ and ε is −3.6 + 0.93i for the polarisation that absorbs most. The sphere's plasmon needs ε₁ near −3.5 and a small ε₂.", "From 1.28 eV to 1.35 eV, ε₁ is negative for one polarisation and positive for another. But to count as hyperbolic it has to be larger in size than ε₂ in both, and no such range is 0.05 eV wide. Within that stretch it comes nearest at 1.31 eV, where ε is −0.52 + 0.57i nearly perpendicular to the ab plane and 0.55 + 0.72i at 6° from a.", "The remaining notes are on the crystal's structure and ground state.", "The ground state's Fermi level lies about 1.0 eV above a gap of about 0.6 eV, with 1 electron between them for every 12 atoms."]}, "run_times": {"this_property": ["r²SCAN single point with independent-particle optics (12 atoms, 448 k-points, 130 bands, k·p interpolation between the k-points): 49 s on 16 vCPUs (AMD EPYC)."]}}